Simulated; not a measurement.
{"formula": "Li2CaGeO4", "space_group": "I-42m", "property": "point defect", "of": {"defect": "O vacancy"}, "method": {"name": "HSE06 supercell at one k-point, with the atoms held where r²SCAN left them after a search in PBEsol, and corrected for its size", "program": "VASP 6.6.1, with our DFT code for the band gap and the permittivities, and pydefect 0.10.1 for the correction", "known_error": "Seven anion vacancies' levels were 0.5 eV from measured ones on average."}, "notes": ["Charges from +2 to 0 were calculated, in a supercell of 64 atoms whose images lie 9.8 Å apart. There, at one mean-value k-point, away from Γ, VASP relaxed seven defect structures with PBEsol, and then, with r²SCAN, the best at each charge that the defect held. A relaxation stops, often at its first step in the second functional, once it is predicted to gain under 4 meV more in the first or 8 meV in the second, and that gain is counted. One that runs out of steps may have up to 50 meV left. The size correction (after Kumagai and Oba) uses a static permittivity of 8.2 to 12.1 by axis.", "The remaining notes are on the crystal's structure and ground state.", "The gap in r²SCAN is typically 20 to 30% too narrow, by our tests."], "caution": "Some of these results are doubtful; see the notes after them.", "structure": {"cell": {"a": 5.124, "c": 6.583}, "sites": [["Li", "4d", 0, 0.5, 0.25], ["Ca", "2a", 0, 0, 0], ["Ge", "2b", 0, 0, 0.5], ["O", "8i", 0.2019, 0.2019, 0.3508]], "relaxed_in": "r²SCAN", "starting_structure": "a measured one from the Crystallography Open Database"}, "values": {"host_band_gap_eV": 6.17, "stable_charges": [2, 1, 0], "further_charges_may_be_stable": true, "transition_levels": [{"charges": "+2/+1", "above_valence_band_eV": 2.33, "below_conduction_band_eV": 3.84}, {"charges": "+1/0", "above_valence_band_eV": 2.51, "below_conduction_band_eV": 3.66}]}, "ground_state": {"method": "r²SCAN", "program": "our DFT code", "energy_above_hull_meV_per_atom": 0, "magnetic_order": "none"}, "notes_on_the_results": {"notes": ["VASP then ran HSE06 on three of the defect's structures and on the perfect cell, with the atoms held. Those are the states that were stable in r²SCAN or might become so, and the hybrid hasn't tested any other charge. The valence-band top is the perfect cell's highest level, moved by r²SCAN's step from its k-point to the true top, and the gap of 6.2 eV is HSE06's by our DFT code.", "As the Fermi level rises through the gap, the defect's charge goes from +2 to +1, then 0. (+2/+1) lies 2.33 eV above the valence-band top and 3.84 eV below the conduction-band bottom. (+1/0) lies 2.51 eV above the valence-band top and 3.66 eV below the conduction-band bottom. No negative state was found to be stable in the gap.", "Counting from the valence-band top, the study from r²SCAN's energies, in the same gap, has (+2/+1) at 2.14 eV; (+1/0) at 2.50 eV.", "At a charge of +2, its nearest Ge (at first 1.76 Å away) moves about 0.9 Å outwards, and its 2 nearest Li (at first 1.96 Å away) move about 0.25 Å outwards. At a charge of +1, with one unpaired electron and 74% of the atoms' spin on one Ge and two O, its nearest Ge (at first 1.76 Å away) moves about 0.05 Å inwards, and its 2 nearest Li (at first 1.96 Å away) move about 0.2 Å outwards. At a charge of 0, its nearest Ge (at first 1.76 Å away) moves about 0.3 Å inwards, and its 2 nearest Li (at first 1.96 Å away) move about 0.1 Å outwards.", "No run was made at a negative charge, since the search stops where PBEsol shows no level of the defect's own for more electrons, so such a state isn't ruled out.", "The charge +1 is stable by only 0.09 eV, which is within this method's error, so it may not be stable at all. HSE06 often makes so wide a gap too narrow, by a few tenths of an eV or, in the widest, by over 2 eV, so levels may lie further from one edge or both than is given, and one just inside the true gap may be missed."]}, "run_times": {"this_property": ["Our DFT code, r²SCAN single point (8 atoms, 5×5×5 k-mesh): 5 s on 4 vCPUs (AMD EPYC).", "Our DFT code, HSE06 single point with band energies (8 atoms, 75 k-points, bands at 3 k-points): 18 s on 16 vCPUs (AMD EPYC).", "Our DFT code, r²SCAN single point with band energies (8 atoms, 6×6×6 k-mesh, bands at 4 k-points): 7 s on 4 vCPUs (AMD EPYC).", "Our DFT code, r²SCAN DFPT Γ-point phonons, permittivity and Born charges with their ground state (8 atoms, 5×5×5 k-mesh, further k-points of its own for the field's response): 22 s on 4 vCPUs (AMD EPYC).", "pydefect, finite-size charge corrections, 8 runs: 2 to 3 s each on 4 vCPUs, summing to 19 s.", "Its runs, timed or not, include those on the perfect crystal, and the semilocal search for the defect's structures."]}}